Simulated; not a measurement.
{"formula": "P4O10", "space_group": "I-43m", "property": "relaxed structure and ground state", "method": {"name": "RPBE", "program": "dft", "in_general": "The crystal is relaxed with density functional theory in a plane-wave PAW code, using RPBE, a GGA functional, with spin. DFT starts from a learned potential's guess (PET-MAD or PET-OMat) where that lies near the starting structure, and from the starting structure too where the guess goes far. A few collinear magnetic orders are tried wherever a moment survives, and the relaxation keeps the starting symmetry unless such an order lowers it. All this is at 0 K, for perfectly ordered crystals, without zero-point energy, spin–orbit coupling, a Hubbard U or long-range dispersion forces."}, "notes": ["Its formula, as written here, counts as 2 formula units."], "caution": "Some of these results are doubtful; see the notes after them.", "structure": {"cell": {"a": 8.491}, "sites": [["P", "8c", 0.1188, 0.1188, 0.1188], ["O", "8c", 0.2178, 0.2178, 0.2178], ["O", "12e", 0.2121, 0, 0]], "relaxed_in": "RPBE", "starting_structure": "a measured one from the Crystallography Open Database", "before_relaxation": {"space_group": "R3c", "cell": {"a": 10.229, "c": 13.526}, "sites": [["P", "6a", 0, 0, 0], ["P", "18b", 0.0152, 0.1641, 0.1688], ["O", "6a", 0, 0, 0.3883], ["O", "18b", 0.0169, 0.1468, 0.0515], ["O", "18b", 0.0275, 0.2974, 0.207], ["O", "18b", 0.1417, 0.0169, 0.7004]]}}, "values": {"volume_Å3_per_atom": 21.87, "density_g_per_cm3": 1.54, "formation_energy_eV_per_atom": -1.806, "band_gap_eV": 5.52, "least_direct_gap_eV": 5.61, "magnetic_order": "none"}, "measured": ["The calculation began from the structure of COD 2310555 (Cruickshank, Acta Crystallographica 17, 677, 1964)."], "notes_on_the_results": {"notes": ["Relaxed P₄O₁₀ (its formula unit is taken as P₂O₅): space group I-43m, 14 atoms in the primitive cell, 21.87 Å³ per atom, 1.54 g/cm³", "The crystal began in space group R3c with 28 atoms in the primitive cell, and ended within 0.03 Å of this higher symmetry.", "Neighbours: P has 4 O (1 at 1.46 and 3 at 1.63 Å). O1 has 1 P at 1.46 Å. O2 has 2 P at 1.63 Å (122° apart).", "The strongest bonds, judged by their lengths, form separate P₄O₁₀ groups, and the shortest contact between those is O–O at 3.44 Å.", "DFT ends in this structure both from the starting structure and from a learned potential's guess.", "Formation energy: −1.806 eV per atom, from black P (space group Cmce; measured enthalpies usually start from red P or else from white P, which lies higher) and O₂ molecules.", "Magnetism: no moments survive from a start with parallel spins.", "Band gap (RPBE): 5.52 eV, indirect, from H to Γ. The least direct gap is 5.61 eV, at Γ."], "on_the_method": {"caveats": ["Its layers, chains or molecules are all but unbound in this functional, so its volume probably depends on where the relaxation stopped."]}}, "run_times": {"this_calculation": ["RPBE single point, 3 runs (3×3×3 k-mesh, spin-polarised): from 12 s (28 atoms) to 12 s (14 atoms) on 4 vCPUs, summing to 36 s.", "RPBE relaxation, 4 runs: from 10 s (14 atoms, 3×3×3 k-mesh, 2 steps) to 2.0 min (28 atoms, 3×3×3 k-mesh, 16 steps) on 4 vCPUs (Intel Xeon), summing to 3.9 min.", "RPBE relaxation, 4 runs (28 atoms): from 5 s (3×3×3 k-mesh, 2 steps) to 17 s (3×3×3 k-mesh, 7 steps) on 16 vCPUs, summing to 39 s.", "RPBE single point with band energies, 2 runs (14 atoms, 3×3×3 k-mesh): 11 s (bands at 4 k-points) and 18 s (bands at 20 k-points) on 4 vCPUs (Intel Xeon).", "Together these used 30 vCPU-minutes."]}}